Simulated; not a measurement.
{"formula": "Ba3SrNb2O9", "space_group": "P6_3/m", "property": "surface energy and band edges", "of": {"face": "(1 0 -1 4)", "termination": "2 O, with O at 0.15 Å beneath it as cut"}, "method": {"name": "r²SCAN on a slab, with HSE06 for the band edges that are marked so", "program": "dft", "known_error": "In our tests on ten faces, ionisation energies were on average 0.4 eV off in HSE06 and 0.8 in r²SCAN, and up to 1.1 and 1.7 too low (MgO), and seven faces' affinities 0.3 and 0.4 eV off on average, and up to 0.9 and 1.2; the surface energy is untested."}, "notes": ["The band edges are the crystal's own, and leave out the face's states in the gap.", "The cut leaves half of one plane on each side, and a face that ends in a whole plane can have very different values.", "The cut breaks 12.6 Ba–O (2.69 to 3.32 Å), 3.8 Nb–O (2.15 Å) and 3.8 Sr–O (2.45 Å) bonds per nm², for the two new faces together.", "The slab is bare and stoichiometric. A learned potential (PET-OMat) chose its cut and starting positions, from which r²SCAN relaxed it, with its middle held. A reconstruction may have been missed.", "The remaining notes are on the crystal's structure and ground state.", "In a wide-gap oxide of Ti, V, Nb, Ta, Mo or W, the gap in r²SCAN is typically 0 to 15% below the measured edge of absorption, by our tests."], "caution": "Some of these results are doubtful; see the notes after them.", "structure": {"cell": {"a": 6.077, "c": 15.499}, "sites": [["Ba", "2a", 0, 0, 0.25], ["Ba", "4f", "1/3", "2/3", 0.122], ["Sr", "2b", 0, 0, 0], ["Nb", "4f", "1/3", "2/3", 0.654], ["O", "6h", 0.4754, 0.0425, 0.25], ["O", "12i", 0.1156, 0.354, 0.5993]], "relaxed_in": "r²SCAN", "starting_structure": "a measured one from the Crystallography Open Database", "slab": {"atoms": 180, "thickness_A": 18.7, "surface_cell": {"a": 6.08, "b": 26.14, "gamma": 90.0}}}, "values": {"surface_energy_J_per_m2": 0.76, "ionisation_energy_eV": 5.61, "electron_affinity_eV": 1.48, "ionisation_energy_hse06_eV": 6.34, "electron_affinity_hse06_eV": 1.16, "gap_at_face_eV": 3.23, "filled_surface_states_above_valence_top_eV": 0.39, "empty_surface_states_below_conduction_bottom_eV": 0.5, "tensile_surface_stress_averaged_over_directions_N_per_m": 0.7, "outer_atoms_move_out_from_slab_middle_A": {"O": {"least": -0.54, "greatest": -0.32}}}, "ground_state": {"method": "r²SCAN", "program": "dft", "energy_above_hull_meV_per_atom": 0, "magnetic_order": "none"}, "notes_on_the_results": {"notes": ["Relaxing moves O atoms by up to 1.1 Å, so the values are of a face that has rearranged, and may no longer end as it was cut.", "The gap at the face isn't converged with thickness: a thinner slab's is at most 2.79 eV."]}, "run_times": {"this_property": ["The learned potential PET-OMat, first guess at the structure, which DFT may not use (30 atoms): 8 s on 4 vCPUs (AMD EPYC).", "The learned potential PET-OMat, screening and relaxations of candidate slabs, 4 runs: from 1.8 min (at most 128 atoms, 1 face) to 10 min (at most 200 atoms, 2 faces) on 16 vCPUs, summing to 26 min.", "r²SCAN relaxation in a fixed cell (120 atoms, 3 k-points, cell with vacuum, 7 steps): 71 s on 16 vCPUs (AMD EPYC).", "r²SCAN single point (120 atoms, 4 k-points, cell with vacuum): 52 s on 16 vCPUs (AMD EPYC).", "r²SCAN single point, 2 runs: 26 s (30 atoms, 32 k-points) and 1.7 min (60 atoms, 16 k-points) on 4 vCPUs (Intel Xeon).", "r²SCAN relaxation in a fixed cell, 9 runs (cell with vacuum): from 30 s (60 atoms, 6 k-points, 7 steps) to 3.3 min (180 atoms, 3 k-points, 9 steps) on 16 vCPUs (AMD EPYC), summing to 15 min.", "r²SCAN single point, 11 runs (cell with vacuum): from 14 s (60 atoms, 4 k-points) to 2.1 min (180 atoms, 4 k-points) on 16 vCPUs (AMD EPYC), summing to 11 min.", "r²SCAN single point, 2 runs: 33 s (30 atoms, 40 k-points) and 40 s (60 atoms, 2 k-points, cell with vacuum) on 4 vCPUs (AMD EPYC).", "r²SCAN single point with band energies, 5 runs (cell with vacuum): from 91 s (90 atoms, 8 k-points, bands at 14 k-points) to 5.1 min (180 atoms, 4 k-points, bands at 11 k-points) on 16 vCPUs (AMD EPYC), summing to 16 min.", "r²SCAN single point with band energies, 2 runs (30 atoms, bands at 1 k-point): 17 s (18 k-points) and 18 s (32 k-points) on 4 vCPUs (AMD EPYC).", "HSE06 single point with band energies (30 atoms, 18 k-points, bands at 4 k-points): 29 s on 16 vCPUs (AMD EPYC).", "HSE06 single point, 3 runs (cell with vacuum): from 49 s (60 atoms, 2 k-points) to 4.1 min (120 atoms, 2 k-points) on 16 vCPUs (AMD EPYC), summing to 6.2 min.", "Together these used 21 vCPU-hours.", "These runs were for 5 cuts of its faces together."]}}